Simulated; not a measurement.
{"formula": "Zr10Sn7", "space_group": "P-31m", "property": "optical response and colour of a metal", "method": {"name": "r²SCAN", "program": "dft", "known_error": "In our tests on 21 metals, its reflectance near 633 nm missed the measured one by 4 percentage points in the median, but by 19 to 28 in copper, TiN and AuAl₂, and in an earlier test by 38 in VN."}, "notes": ["The spectrum is that of independent particles, without local fields or spin–orbit coupling. The free electrons' damping isn't calculated, but taken as 0.1 eV. The transitions between bands are smeared by 0.1 eV, and their lifetimes, which would smooth peaks and dips, are left out.", "A reflectance is a flat surface's at normal incidence, and the colour is that of its mirror reflection in daylight. They and ε are means over polarisations. The film is free-standing and has that mean ε, and the sunlight is AM1.5G. The sphere is far smaller than the wavelength, and a value for a range is a mean over photon energy.", "The lowest plasmon is taken as the first energy at which ε₁ rises through zero with an ε₂ under 2, or under 5 if that zero is sharp. The strongest peak of energy loss can lie far higher. Over 8 eV ε₁ often grazes zero, so the plasmon can be many eV wide, and another zero could have counted. Its energy hasn't been tested against measurement."], "values": {"unscreened_plasma_energy_of_free_electrons_eV": 2.21, "least_unscreened_plasma_energy_over_polarisations_eV": 1.64, "polarisation_of_plasmon_and_onset": "along c", "lowest_plasmon_eV": 16.11, "interband_onset_eV": null, "reflectance_percent": {"450 nm": 44, "550 nm": 46, "633 nm": 48, "650 nm": 48}, "permittivity_at_633_nm": {"ε1": 3.2, "ε2": 16}, "interband_ε2": {"0.5 eV": 58, "0.75 eV": 27, "1 eV": 25, "1.25 eV": 23, "1.5 eV": 22, "2 eV": 16, "3 eV": 13, "5 eV": 11}, "colour_CIELAB": {"L*": 73, "a*": 0, "b*": 2, "C*": 2}, "sunlight_absorbed_by_an_opaque_piece_percent": 49, "daylight_through_a_10_nm_film_percent": 29, "width_of_hyperbolic_range_eV": 0.0, "absorption_of_a_small_sphere_in_water_um2_per_um3": {"400 to 700 nm": 15, "700 to 1350 nm": 5.6}, "mean_interband_ε2_from_800_to_2500_nm": 28}, "structure": {"cell": {"a": 8.666, "c": 5.933}, "sites": [["Zr", "2c", "1/3", "2/3", 0], ["Zr", "2d", "1/3", "2/3", 0.5], ["Zr", "6k", 0.2682, 0, 0.2669], ["Sn", "1a", 0, 0, 0], ["Sn", "6k", 0.3871, 0, 0.7567]], "relaxed_in": "r²SCAN", "starting_structure": "a calculated one from the Materials Project"}, "ground_state": {"method": "r²SCAN", "program": "dft", "energy_above_hull_meV_per_atom": 4, "magnetic_order": "none"}, "notes_on_the_results": {"notes": ["The free electrons' plasma energy is 2.21 eV (1.6 across c and 3.1 along c). The plasmon is given for light polarised along c, where the crystal conducts best. That polarisation's ε₁ first rises through zero at 1.03 eV, but with an ε₂ of 22 that is too damped to count as a plasmon. The lowest zero that is sharp, or has little loss, is the plasmon at 16.11 eV.", "For light polarised along c, the ε₂ of the transitions between bands is already over 1 at 0.3 eV, the lowest energy that is looked at, so no onset is given. A clear window, in which it stays under 1 just above the plasmon, is looked for only where the plasmon lies under 5 eV.", "At 633 nm, depending on the polarisation, it reflects 46% across c and 51% along c, a contrast of 4 points by the unrounded values.", "The absorption of a small sphere of it in water has no strong, clear peak between 0.5 and 5 eV, but rises to 42 μm² per μm³ by 5 eV. The sphere's plasmon needs ε₁ near −3.5 and a small ε₂.", "From 4.63 eV to 5.30 eV, ε₁ is negative for one polarisation and positive for another, and that is the widest of several such stretches. But to count as hyperbolic it has to be larger in size than ε₂ in both, and no such range is 0.05 eV wide. Within that stretch it comes nearest at 5.15 eV, where ε is 1.7 + 12i across c and −1.6 + 11i along c."]}, "run_times": {"this_property": ["r²SCAN single point with independent-particle optics (17 atoms, 200 k-points, 268 bands, k·p interpolation between the k-points): 64 s on 16 vCPUs (AMD EPYC)."]}}